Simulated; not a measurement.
{"material": "amorphous SiO₂/largely crystalline HfO₂ with an oxide layer of 50% Hg and 50% Lu", "family": "dipole layers between amorphous silica and largely crystalline hafnia", "design": {"dopant": "Lu", "codopant": "Hg", "share": 50}, "added_cations_1e14_per_cm2": {"Hg": 3.63, "Lu": 3.63}, "method": "Learned potentials made this structure. NEP89 quenched the two films, and PET-MAD relaxed them, and then, with every mass set to 25 u, melted the middle of the stack at 5000 K, held it at 3200 K for 4.5 ps, cooled it to 1400 K in 9 ps and then to 100 K, and relaxed it. r²SCAN at 500 eV (PAW, Γ point, dipole correction) then relaxed it for up to 12 steps, towards 0.12 eV/Å. Atoms tagged 0 stayed where the potentials put them, and those tagged 2 moved as one body. The undoped stacks' and crystalline oxides' values were calculated beforehand in the DFT code, with the same PAW files. A threshold shift is the vacuum step of a blank, which is the same stack with a layer of HfO₂, less this stack's.", "check_against_measurements": "This method missed its check: for six elements, differences between mean shifts were 0.32 V off, where 0.25 was allowed and predicting no change gives 0.44. That supports a large change's direction, and not its size. The other quantities are unchecked. No measured shift was compared for Hg. No measured shift was compared for Lu.", "limits": "There is no silicon channel, gate metal or fixed charge, and the layer was put at the interface by hand. The potentials have no explicit long-range electrostatics. PET-MAD's energies favour large dipoles more than r²SCAN's do, so it probably exaggerates differences between layers. The slab's free faces can set its gap. The melt's height is fixed by an assumed volume for each oxide, which the added thickness mostly repeats.", "note": "This is one small glass. Its step scatters from glass to glass by 0.6 to 1.2 V, depending on the layer, so only the mean of many is a prediction. A state's shares are as the DFT code divides it among the atoms, and another division would give other shares.", "zero_of_the_shifts": "The blank only adds HfO₂ to HfO₂, which should shift nothing, yet its vacuum step lies 0.26 ± 0.05 V from that of the stack with no layer, for an unknown cause. So the zero of these shifts is unsure by about that much, and those from the blank were mostly more negative than the measured ones.", "left_out_of_the_mean_because": "the gap was under 0.2 eV", "r2SCAN": {"vacuum_step_hafnia_less_silica_eV": -1.074, "slab_gap_eV": 0.032, "highest_filled_state_shares": {"Si": 0.0, "O": 0.97, "Hf": 0.03, "Lu": 0.0, "Hg": 0.0}, "lowest_empty_state_shares": {"Si": 0.0, "O": 0.94, "Hf": 0.03, "Lu": 0.03, "Hg": 0.0}, "threshold_shift_V": -1.008, "largest_force_left_eV_per_angstrom": 0.106, "dopants": {"Hg": {"effective_coordination_number": 2.41, "oxygen_bond_angstrom": 2.247, "share_of_its_oxygens_on_Si": 0.67, "share_of_its_oxygens_on_Hf": 0.33}, "Lu": {"effective_coordination_number": 5.31, "oxygen_bond_angstrom": 2.192, "share_of_its_oxygens_on_Si": 0.61, "share_of_its_oxygens_on_Hf": 0.39}}, "Si_O_Si_bridges": 40, "oxygens_on_one_Si": 17, "O_O_bonds": 0}, "structure_from_the_learned_potentials": {"cell_angstrom": [10.5, 10.5, 29.0], "elements": "Si Si Si O O Si O Si O O O O O Si O Si O Si O O O Si O O Si O O O O O Si Si Si O Si Si O Si O O O O Si O Si O O O O O Si Si O O O Si Si O O O Si O O Si O O O O O O O O Hf O O O Hf O O O O O O O O O O O Hf Hf O O O O Hf O Hf Hf Hf Hf Hf O O O O Hf O Hf O Hf Hf O O O O Hf O O Hf O Hf Hf Hf O O Hf Hf O Hf Hf O O O O Hf O O O O O O O O O O O O O Lu Hg Hg O Hg O Hg O Lu O O Lu Lu O", "tags": "100000100111101010100010000011111100110000011010001111111110111101101000122212212212222111111221112121211212122211211122211221112212212111221221111111111111111111", "positions_angstrom": [[5.598, 8.847, 11.731], [4.351, 6.326, 8.742], [2.448, 8.462, 7.893], [2.838, 4.144, 6.053], [7.627, 9.33, 5.196], [5.653, 1.527, 7.643], [5.173, 0.747, 8.966], [7.677, 0.293, 5.89], [6.146, 0.677, 6.323], [0.41, 4.602, 12.516], [8.706, 5.632, 11.951], [3.992, 6.119, 10.318], [1.512, 8.36, 15.898], [7.079, 5.138, 5.996], [8.967, 0.407, 12.211], [1.261, 4.443, 6.303], [9.998, 4.152, 10.031], [0.442, 7.311, 6.244], [4.525, 9.194, 10.538], [1.574, 8.473, 6.51], [0.241, 3.421, 5.502], [9.214, 2.897, 5.818], [3.835, 5.329, 13.176], [8.537, 1.519, 5.159], [8.112, 7.9, 5.826], [5.745, 7.101, 8.584], [7.882, 7.853, 7.446], [10.353, 6.924, 7.695], [1.181, 6.028, 9.867], [0.561, 1.594, 11.167], [0.288, 7.283, 9.252], [9.442, 1.512, 11.213], [7.253, 5.828, 15.535], [3.787, 7.215, 14.967], [7.291, 6.694, 8.436], [4.309, 4.074, 6.732], [2.1, 3.426, 10.082], [8.45, 7.206, 11.271], [3.362, 9.729, 8.241], [4.557, 2.524, 7.044], [8.149, 4.062, 5.434], [8.451, 0.153, 7.308], [8.473, 1.536, 8.176], [9.771, 7.77, 10.38], [3.965, 10.393, 9.58], [7.405, 5.312, 7.587], [1.411, 8.45, 9.146], [3.285, 7.091, 7.808], [7.002, 2.208, 8.246], [9.685, 7.836, 5.391], [2.086, 2.068, 11.057], [9.593, 4.317, 11.601], [7.855, 6.428, 9.878], [4.902, 7.691, 12.653], [7.078, 8.267, 11.358], [7.719, 2.239, 18.264], [2.559, 8.271, 14.675], [8.97, 1.264, 9.675], [9.236, 2.856, 18.228], [4.376, 4.826, 8.166], [4.709, 6.529, 13.826], [5.908, 10.212, 12.533], [8.655, 5.262, 14.957], [0.985, 4.436, 9.498], [0.984, 4.418, 7.923], [2.941, 0.866, 10.336], [2.742, 2.455, 12.443], [9.368, 2.627, 7.416], [8.988, 7.821, 12.78], [7.318, 6.586, 5.261], [1.026, 5.926, 5.665], [5.529, 4.662, 5.806], [9.039, 9.924, 19.666], [3.857, 6.397, 22.018], [6.344, 1.151, 23.777], [3.857, 9.897, 22.02], [4.405, 2.845, 19.637], [6.387, 6.398, 21.821], [1.14, 6.393, 21.842], [4.812, 4.749, 20.167], [6.344, 4.649, 23.775], [3.545, 1.144, 23.838], [3.324, 9.695, 14.516], [8.784, 8.145, 23.841], [1.099, 4.644, 23.798], [6.344, 8.154, 23.771], [9.114, 2.89, 22.026], [6.579, 3.23, 18.916], [5.011, 10.376, 15.349], [6.148, 5.25, 18.613], [4.288, 3.518, 17.779], [6.518, 4.73, 16.523], [10.402, 4.627, 20.183], [6.386, 9.904, 21.817], [2.396, 6.395, 23.421], [9.844, 8.178, 20.248], [3.458, 7.301, 19.23], [5.431, 2.858, 16.135], [10.232, 1.142, 22.321], [1.397, 9.135, 17.692], [7.637, 9.896, 23.405], [1.6, 0.592, 17.303], [1.141, 9.896, 21.84], [9.812, 9.488, 17.872], [4.676, 6.473, 18.018], [2.396, 2.893, 23.421], [7.534, 7.151, 16.412], [10.229, 4.642, 22.323], [4.957, 8.227, 20.212], [7.637, 6.395, 23.408], [2.396, 9.895, 23.422], [9.114, 9.893, 22.024], [7.433, 8.866, 18.9], [4.326, 1.211, 16.77], [6.389, 2.894, 21.818], [0.531, 2.836, 19.526], [3.409, 9.097, 18.376], [2.519, 2.297, 19.338], [7.637, 2.892, 23.407], [3.544, 8.145, 23.837], [4.975, 4.647, 22.302], [2.518, 2.365, 16.995], [9.763, 6.35, 19.339], [1.141, 2.889, 21.839], [3.86, 2.896, 22.022], [7.744, 9.05, 16.746], [5.632, 9.814, 19.181], [7.586, 0.828, 19.077], [4.974, 8.148, 22.299], [4.977, 1.147, 22.301], [10.213, 1.065, 20.153], [1.1, 8.146, 23.798], [8.783, 4.642, 23.839], [1.198, 3.682, 17.804], [10.23, 8.145, 22.323], [7.815, 5.963, 19.223], [4.993, 0.999, 20.108], [9.977, 6.095, 17.48], [1.101, 1.146, 23.798], [8.787, 1.141, 23.84], [5.646, 1.595, 14.54], [9.114, 6.394, 22.029], [3.543, 4.646, 23.836], [1.493, 7.396, 18.853], [6.606, 9.219, 14.968], [6.177, 6.082, 14.322], [7.225, 1.989, 16.732], [3.563, 3.32, 15.398], [2.192, 3.915, 13.954], [2.606, 7.011, 11.672], [10.351, 0.852, 15.368], [1.643, 7.73, 13.38], [5.509, 1.922, 12.241], [5.858, 9.755, 17.19], [4.858, 4.188, 11.191], [0.994, 2.532, 15.392], [10.212, 6.285, 13.766], [8.837, 2.917, 11.86], [0.984, 5.277, 15.065], [7.992, 9.568, 13.366], [10.195, 4.344, 16.447], [9.032, 9.835, 15.275]]}, "structure_after_r2SCAN": {"cell_angstrom": [10.5, 10.5, 29.0], "elements": "Si Si Si O O Si O Si O O O O O Si O Si O Si O O O Si O O Si O O O O O Si Si Si O Si Si O Si O O O O Si O Si O O O O O Si Si O O O Si Si O O O Si O O Si O O O O O O O O Hf O O O Hf O O O O O O O O O O O Hf Hf O O O O Hf O Hf Hf Hf Hf Hf O O O O Hf O Hf O Hf Hf O O O O Hf O O Hf O Hf Hf Hf O O Hf Hf O Hf Hf O O O O Hf O O O O O O O O O O O O O Lu Hg Hg O Hg O Hg O Lu O O Lu Lu O", "tags": "100000100111101010100010000011111100110000011010001111111110111101101000122212212212222111111221112121211212122211211122211221112212212111221221111111111111111111", "positions_angstrom": [[5.597, 8.828, 11.731], [4.351, 6.326, 8.742], [2.448, 8.462, 7.893], [2.838, 4.144, 6.053], [7.627, 9.33, 5.196], [5.653, 1.527, 7.643], [5.18, 0.739, 8.962], [7.677, 0.293, 5.89], [6.146, 0.677, 6.323], [0.414, 4.583, 12.541], [8.724, 5.616, 11.95], [3.992, 6.118, 10.316], [1.512, 8.377, 15.888], [7.079, 5.138, 5.996], [8.969, 0.368, 12.195], [1.261, 4.443, 6.303], [10.005, 4.127, 10.041], [0.442, 7.311, 6.244], [4.536, 9.19, 10.538], [1.574, 8.473, 6.51], [0.241, 3.421, 5.502], [9.214, 2.897, 5.818], [3.822, 5.32, 13.181], [8.537, 1.519, 5.159], [8.112, 7.9, 5.826], [5.745, 7.101, 8.584], [7.882, 7.853, 7.446], [10.353, 6.924, 7.695], [1.173, 6.014, 9.873], [0.569, 1.563, 11.166], [0.292, 7.276, 9.249], [9.453, 1.488, 11.211], [7.247, 5.811, 15.554], [3.771, 7.207, 14.976], [7.291, 6.694, 8.436], [4.309, 4.074, 6.732], [2.095, 3.411, 10.089], [8.45, 7.195, 11.259], [3.362, 9.729, 8.241], [4.557, 2.524, 7.044], [8.149, 4.062, 5.434], [8.451, 0.153, 7.308], [8.473, 1.536, 8.176], [9.77, 7.758, 10.377], [3.972, 10.389, 9.577], [7.405, 5.312, 7.587], [1.417, 8.44, 9.151], [3.285, 7.091, 7.808], [7.002, 2.208, 8.246], [9.685, 7.836, 5.391], [2.091, 2.054, 11.059], [9.603, 4.29, 11.607], [7.848, 6.42, 9.881], [4.922, 7.669, 12.666], [7.082, 8.258, 11.362], [7.747, 2.223, 18.3], [2.553, 8.267, 14.655], [8.969, 1.264, 9.676], [9.279, 2.803, 18.226], [4.376, 4.826, 8.166], [4.696, 6.514, 13.833], [5.902, 10.184, 12.56], [8.648, 5.244, 14.973], [0.987, 4.424, 9.496], [0.984, 4.418, 7.923], [2.952, 0.86, 10.34], [2.733, 2.447, 12.454], [9.368, 2.627, 7.416], [8.988, 7.804, 12.78], [7.318, 6.586, 5.261], [1.026, 5.926, 5.665], [5.529, 4.662, 5.806], [9.057, 9.9, 19.677], [3.922, 6.372, 22.024], [6.41, 1.126, 23.784], [3.923, 9.872, 22.026], [4.45, 2.834, 19.647], [6.452, 6.373, 21.827], [1.205, 6.368, 21.848], [4.886, 4.742, 20.18], [6.409, 4.624, 23.781], [3.61, 1.118, 23.844], [3.329, 9.68, 14.489], [8.85, 8.12, 23.847], [1.164, 4.619, 23.804], [6.41, 8.129, 23.777], [9.179, 2.865, 22.032], [6.675, 3.254, 19.004], [5.024, 10.354, 15.321], [6.258, 5.249, 18.633], [4.376, 3.461, 17.79], [6.556, 4.706, 16.57], [10.488, 4.592, 20.207], [6.452, 9.879, 21.823], [2.461, 6.37, 23.427], [9.919, 8.17, 20.276], [3.5, 7.264, 19.192], [5.443, 2.85, 16.09], [10.297, 1.117, 22.327], [1.4, 9.147, 17.668], [7.702, 9.87, 23.412], [1.591, 0.584, 17.318], [1.206, 9.87, 21.846], [9.822, 9.446, 17.896], [4.767, 6.453, 18.034], [2.461, 2.868, 23.427], [7.539, 7.123, 16.443], [10.294, 4.617, 22.33], [4.953, 8.203, 20.218], [7.702, 6.37, 23.414], [2.461, 9.87, 23.428], [9.179, 9.868, 22.03], [7.442, 8.847, 18.923], [4.308, 1.198, 16.705], [6.454, 2.868, 21.824], [0.568, 2.794, 19.513], [3.375, 9.039, 18.359], [2.557, 2.299, 19.332], [7.702, 2.867, 23.413], [3.61, 8.12, 23.843], [5.041, 4.622, 22.308], [2.546, 2.345, 16.996], [9.992, 6.356, 19.377], [1.206, 2.864, 21.845], [3.925, 2.871, 22.028], [7.734, 9.033, 16.754], [5.671, 9.802, 19.186], [7.616, 0.812, 19.112], [5.04, 8.123, 22.306], [5.042, 1.122, 22.307], [10.257, 1.028, 20.172], [1.165, 8.121, 23.804], [8.848, 4.617, 23.845], [1.21, 3.677, 17.792], [10.295, 8.12, 22.329], [7.999, 5.957, 19.194], [5.029, 0.986, 20.122], [9.944, 6.034, 17.468], [1.166, 1.121, 23.804], [8.852, 1.116, 23.846], [5.678, 1.573, 14.527], [9.18, 6.369, 22.035], [3.608, 4.621, 23.842], [1.47, 7.277, 18.805], [6.6, 9.166, 14.995], [6.147, 6.033, 14.364], [7.198, 1.991, 16.79], [3.552, 3.337, 15.418], [2.222, 3.915, 13.922], [2.605, 7.015, 11.655], [10.31, 0.87, 15.345], [1.628, 7.706, 13.385], [5.566, 1.901, 12.202], [5.859, 9.775, 17.206], [4.898, 4.173, 11.162], [0.973, 2.524, 15.386], [10.198, 6.289, 13.74], [8.859, 2.888, 11.886], [0.954, 5.256, 15.096], [7.977, 9.548, 13.361], [10.179, 4.218, 16.406], [9.015, 9.851, 15.295]]}, "run_times": ["melt and quench of 2 cells with the learned potential PET-MAD, 64 runs (162 atoms): 2,402 to 5,779 s each on 4 vCPUs (AMD EPYC, Intel Xeon).", "r²SCAN relaxation, 122 runs (162 atoms): 155 to 1,559 s each on 16 vCPUs (AMD EPYC, Intel Xeon).", "HSE06 single point, 3 runs (162 atoms): 502 to 911 s each on 16 vCPUs (AMD EPYC, Intel Xeon)."]}